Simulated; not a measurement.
{"material": "amorphous Hf₀.₉Ta₀.₁O₁.₄₉N₀.₃₇ on GaN", "family": "amorphous insulators on GaN and silicon carbide", "design": {"channel": "GaN", "host": "Hf", "guest": "Ta", "share": 0.1, "nitrogen": 0.2}, "what": "one cell of amorphous Hf₀.₉Ta₀.₁O₁.₄₉N₀.₃₇", "formula": "Hf32Ta3N13O52", "method": "Quenched from the melt with the learned potential PET-MAD, which also gave the vibrations, and relaxed with its cell in r²SCAN (our DFT code). The gap with vibrations is from one snapshot, so its difference from the gap at rest is noisy. A gap is at Γ. It passes over one filled level for every 20 anions, and up to as many empty ones that are spread over fewer than ten atoms. The optical permittivity is from r²SCAN in VASP.", "check_against_measurements": {"summary": "Barriers for holes were compared with 18 photoemission values from three groups, mostly of simple oxides on GaN. A change of insulator within one group's values was 0.63 eV off, against 1.03 eV for predicting no change, but among the metal oxides alone it was hardly better than predicting no change. Barriers for electrons failed the same check (1.6 eV off, no better than no change), and oxynitrides, the interface's own dipole and the other properties are unchecked.", "properties": {"barrier for holes": {"bar": "missed, with an error in a change of 0.63 eV, where 0.5 was allowed and predicting no change gives 1.03", "least_change_taken_as_resolved": "0.65 eV"}}, "failed": {"barrier for electrons": "an error in a change of 1.63 eV, against a bar of 0.50 and 1.60 for predicting no change"}}, "known_limit": "Against 12 measured cases on GaN and SiC, ten of this method's conduction edges were within about 0.8 eV, as often high as low. MgO's was about 3 eV too low, and that of an oxide of Al and Ti 1.5 eV too high. So a change in the barrier for electrons between insulators was no better than predicting none.", "caveats": ["By our own rule, a cell is partly crystallised if its cations' strongest Bragg peak is over half a perfect crystal's. Glassy ones have 0.15 to 0.4 of it, and some lie between.", "The hybrid's gaps of these glasses can miss those of real films by about 2 eV either way. Silica's is 9.9 eV against a measured 8.9 (Afanas'ev and Stesmans, 2000), and MgO's barriers on GaN are 2.3 eV for holes and 0.1 for electrons, against a measured 1.2 and 2.8 (Supardan and colleagues, 2019)."], "quench_ps": 13.8, "partly_crystallised": false, "density_g_cm3": 8.902, "optical_permittivity_zz": 4.638, "gap_ev": {"r2scan": 3.605, "hse06": 4.451, "dielectric_dependent_pbe0": 4.923, "dielectric_dependent_pbe0_with_vibrations": 4.338}, "cations": {"Hf": {"anions_around": 6.125, "median_bond_angstrom": 2.135}, "Ta": {"anions_around": 5.333, "median_bond_angstrom": 1.991}}, "largest_force_left_ev_angstrom": 0.021, "structure_from_learned_potential": {"lattice_angstrom": [[11.039, 0.0, 0.0], [0.0, 11.039, 0.0], [0.0, 0.0, 11.039]], "sites_fractional": [["Hf", 0.1772, 0.7628, 0.7397], ["O", 0.6841, 0.9322, 0.2806], ["N", 0.8318, 0.871, 0.8422], ["O", 0.9159, 0.3266, 0.0219], ["Hf", 0.4884, 0.4121, 0.9188], ["Hf", 0.9353, 0.1034, 0.465], ["Hf", 0.1022, 0.2778, 0.9566], ["Hf", 0.0463, 0.7343, 0.2802], ["O", 0.5041, 0.2528, 0.8175], ["N", 0.4709, 0.4563, 0.1039], ["O", 0.1051, 0.4065, 0.1138], ["Hf", 0.0548, 0.0013, 0.193], ["N", 0.7016, 0.0572, 0.8173], ["O", 0.4944, 0.1888, 0.0976], ["N", 0.3006, 0.8159, 0.5864], ["Hf", 0.8939, 0.7621, 0.9753], ["Hf", 0.7822, 0.5245, 0.3131], ["N", 0.0673, 0.8408, 0.6044], ["Hf", 0.2581, 0.1882, 0.429], ["Ta", 0.3373, 0.9514, 0.8839], ["O", 0.9228, 0.6067, 0.6312], ["O", 0.6011, 0.1911, 0.3153], ["O", 0.2103, 0.058, 0.2911], ["O", 0.511, 0.9619, 0.9495], ["Ta", 0.8772, 0.4267, 0.6125], ["Hf", 0.3292, 0.8519, 0.1768], ["O", 0.1214, 0.0953, 0.5336], ["O", 0.9181, 0.0473, 0.6508], ["Hf", 0.9686, 0.295, 0.206], ["Hf", 0.6098, 0.3208, 0.174], ["Hf", 0.7388, 0.9891, 0.6474], ["O", 0.1757, 0.2373, 0.7773], ["O", 0.6495, 0.3155, 0.9851], ["O", 0.575, 0.0708, 0.5912], ["Hf", 0.8567, 0.0412, 0.9331], ["Hf", 0.1888, 0.9221, 0.467], ["O", 0.2396, 0.5934, 0.0922], ["Hf", 0.4491, 0.9206, 0.6116], ["O", 0.358, 0.4576, 0.8091], ["N", 0.2808, 0.9943, 0.0459], ["Hf", 0.4431, 0.4104, 0.4398], ["N", 0.0241, 0.9022, 0.3636], ["O", 0.4509, 0.7409, 0.114], ["O", 0.7956, 0.8346, 0.549], ["O", 0.1622, 0.946, 0.8127], ["Hf", 0.2176, 0.4141, 0.7112], ["Hf", 0.7033, 0.7935, 0.3783], ["O", 0.7387, 0.1037, 0.0498], ["O", 0.7263, 0.4898, 0.1276], ["N", 0.313, 0.3166, 0.5616], ["O", 0.2164, 0.5976, 0.6523], ["O", 0.1012, 0.6408, 0.4347], ["Hf", 0.0861, 0.0802, 0.7238], ["O", 0.1433, 0.8377, 0.1595], ["O", 0.0629, 0.4195, 0.5901], ["Hf", 0.713, 0.2802, 0.4411], ["Hf", 0.7889, 0.4378, 0.9419], ["O", 0.3545, 0.281, 0.2938], ["O", 0.0804, 0.167, 0.1072], ["O", 0.5987, 0.853, 0.7053], ["O", 0.9656, 0.4675, 0.3012], ["N", 0.8719, 0.6934, 0.3666], ["O", 0.2703, 0.7897, 0.3484], ["O", 0.281, 0.2863, 0.0356], ["O", 0.1085, 0.2837, 0.3472], ["O", 0.893, 0.5806, 0.9338], ["Hf", 0.3277, 0.1382, 0.148], ["O", 0.5904, 0.4218, 0.3301], ["Hf", 0.085, 0.5706, 0.0033], ["Hf", 0.4484, 0.1957, 0.6515], ["O", 0.2727, 0.4952, 0.3489], ["Hf", 0.2921, 0.6614, 0.4903], ["N", 0.8878, 0.27, 0.5255], ["Hf", 0.5945, 0.135, 0.9442], ["O", 0.3392, 0.79, 0.8377], ["O", 0.9378, 0.9278, 0.0618], ["O", 0.0768, 0.7177, 0.8908], ["Hf", 0.6487, 0.8614, 0.8749], ["O", 0.8081, 0.3929, 0.7643], ["O", 0.4316, 0.9924, 0.2378], ["Hf", 0.2926, 0.4366, 0.1613], ["O", 0.9938, 0.143, 0.8711], ["O", 0.445, 0.5731, 0.5036], ["O", 0.9382, 0.1241, 0.2816], ["N", 0.7628, 0.467, 0.4902], ["O", 0.7069, 0.7471, 0.015], ["O", 0.1086, 0.4432, 0.8681], ["N", 0.3692, 0.0523, 0.4859], ["Hf", 0.5533, 0.0255, 0.3674], ["O", 0.6457, 0.6562, 0.2737], ["O", 0.5508, 0.8587, 0.4627], ["Hf", 0.1011, 0.4489, 0.417], ["O", 0.7558, 0.0776, 0.4721], ["O", 0.6132, 0.5415, 0.9161], ["N", 0.3797, 0.045, 0.7452], ["Ta", 0.9419, 0.7409, 0.5332], ["O", 0.7891, 0.3217, 0.2677], ["O", 0.9794, 0.6657, 0.1252], ["Hf", 0.5869, 0.6231, 0.0967], ["O", 0.5591, 0.3086, 0.5446]]}, "structure_after_r2scan": {"lattice_angstrom": [[11.259, -0.005, -0.046], [-0.005, 11.057, -0.105], [-0.046, -0.105, 10.893]], "sites_fractional": [["Hf", 0.2011, 0.7599, 0.7288], ["O", 0.6921, 0.9161, 0.2923], ["N", 0.8285, 0.8696, 0.8838], ["O", 0.9028, 0.3311, 0.0153], ["Hf", 0.4809, 0.4242, 0.9133], ["Hf", 0.9287, 0.1239, 0.4829], ["Hf", 0.096, 0.2635, 0.9517], ["Hf", 0.0942, 0.7213, 0.2566], ["O", 0.4981, 0.2716, 0.798], ["N", 0.4403, 0.4699, 0.0935], ["O", 0.0972, 0.3998, 0.1008], ["Hf", 0.0491, 0.9982, 0.2102], ["N", 0.7099, 0.0565, 0.8229], ["O", 0.4968, 0.1974, 0.0798], ["N", 0.3095, 0.8094, 0.5739], ["Hf", 0.8557, 0.7657, 0.0289], ["Hf", 0.7844, 0.5251, 0.3046], ["N", 0.08, 0.8547, 0.6135], ["Hf", 0.245, 0.1885, 0.4343], ["Ta", 0.357, 0.9519, 0.8878], ["O", 0.9299, 0.6213, 0.6011], ["O", 0.6159, 0.1782, 0.3018], ["O", 0.2124, 0.0546, 0.2942], ["O", 0.5289, 0.9617, 0.9643], ["Ta", 0.8713, 0.451, 0.6065], ["Hf", 0.3362, 0.8651, 0.1809], ["O", 0.1093, 0.1003, 0.5352], ["O", 0.9111, 0.0458, 0.6529], ["Hf", 0.9713, 0.2935, 0.2062], ["Hf", 0.6448, 0.2905, 0.154], ["Hf", 0.7347, 0.9937, 0.6453], ["O", 0.1682, 0.2191, 0.7733], ["O", 0.6424, 0.3236, 0.9609], ["O", 0.569, 0.0611, 0.581], ["Hf", 0.8492, 0.0484, 0.9613], ["Hf", 0.1971, 0.9209, 0.4718], ["O", 0.1987, 0.5966, 0.139], ["Hf", 0.453, 0.9105, 0.6235], ["O", 0.3357, 0.4597, 0.8214], ["N", 0.302, 0.9979, 0.0485], ["Hf", 0.4462, 0.4026, 0.4244], ["N", 0.0361, 0.8776, 0.365], ["O", 0.44, 0.744, 0.1115], ["O", 0.8066, 0.846, 0.5427], ["O", 0.1936, 0.9421, 0.8122], ["Hf", 0.2084, 0.408, 0.7112], ["Hf", 0.6967, 0.7766, 0.3915], ["O", 0.7264, 0.1382, 0.0597], ["O", 0.7193, 0.4847, 0.1221], ["N", 0.3109, 0.3173, 0.5612], ["O", 0.2295, 0.5878, 0.6357], ["O", 0.1101, 0.6436, 0.4291], ["Hf", 0.0807, 0.0544, 0.7245], ["O", 0.1522, 0.853, 0.1478], ["O", 0.0564, 0.4235, 0.5923], ["Hf", 0.7093, 0.2878, 0.4363], ["Hf", 0.7831, 0.4464, 0.9401], ["O", 0.3517, 0.2766, 0.2976], ["O", 0.0488, 0.1556, 0.1015], ["O", 0.6161, 0.8536, 0.7012], ["O", 0.9672, 0.4699, 0.3029], ["N", 0.8636, 0.6914, 0.3599], ["O", 0.2726, 0.7832, 0.3384], ["O", 0.2636, 0.269, 0.047], ["O", 0.1126, 0.2925, 0.3417], ["O", 0.8894, 0.5952, 0.9396], ["Hf", 0.3481, 0.1424, 0.1529], ["O", 0.5901, 0.3996, 0.3135], ["Hf", 0.0704, 0.5672, 0.9916], ["Hf", 0.441, 0.1929, 0.6382], ["O", 0.2744, 0.4896, 0.3533], ["Hf", 0.3052, 0.6515, 0.4785], ["N", 0.8786, 0.2873, 0.5291], ["Hf", 0.5765, 0.1417, 0.9115], ["O", 0.3829, 0.8021, 0.8029], ["O", 0.9133, 0.9336, 0.0994], ["O", 0.1369, 0.6816, 0.8784], ["Hf", 0.6479, 0.8581, 0.8794], ["O", 0.8003, 0.423, 0.7574], ["O", 0.4402, 0.9991, 0.2539], ["Hf", 0.2768, 0.4317, 0.1639], ["O", 0.9924, 0.1164, 0.8749], ["O", 0.4576, 0.5685, 0.4863], ["O", 0.9461, 0.1269, 0.3004], ["N", 0.7529, 0.4759, 0.4824], ["O", 0.6817, 0.749, 0.0335], ["O", 0.0915, 0.4263, 0.8614], ["N", 0.3468, 0.0532, 0.5176], ["Hf", 0.5756, 0.0215, 0.3747], ["O", 0.6362, 0.6447, 0.2787], ["O", 0.5469, 0.8542, 0.4674], ["Hf", 0.0998, 0.4575, 0.4218], ["O", 0.751, 0.0912, 0.4753], ["O", 0.5999, 0.5549, 0.9196], ["N", 0.4242, 0.0562, 0.7735], ["Ta", 0.9533, 0.762, 0.5045], ["O", 0.7993, 0.3189, 0.2661], ["O", 0.9828, 0.6739, 0.1247], ["Hf", 0.5648, 0.6167, 0.1056], ["O", 0.5531, 0.2978, 0.5326]]}, "run_times": ["r²SCAN and HSE06 on the channel's crystal in our DFT code (4 atoms): 11 s on 16 vCPUs (Intel Xeon).", "melt, quench and vibrations of the glass with PET-MAD, 6 runs (100 atoms): 793 to 1,960 s each on 4 vCPUs (AMD EPYC, Intel Xeon).", "r²SCAN relaxation of the glass in our DFT code, 6 runs (100 atoms): 188 to 767 s each on 16 vCPUs (AMD EPYC).", "levels of the glass in our DFT code, once with HSE06 and twice with dielectric-dependent PBE0, 6 runs (100 atoms): 461 to 611 s each on 16 vCPUs (AMD EPYC, Intel Xeon).", "melt and quench of the insulator on the channel with PET-MAD, 10 runs (285 atoms): 1,382 to 2,655 s each on 16 vCPUs (AMD EPYC).", "r²SCAN relaxation of the stack in our DFT code, 10 runs (375 atoms): 460 to 937 s each on 16 vCPUs (AMD EPYC, Intel Xeon)."]}